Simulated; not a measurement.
{"formula": "BaZr4S8", "space_group": "R-3m", "property": "plasma frequency and Fermi velocity", "method": {"name": "r²SCAN+rVV10", "program": "The DFT code and BoltzTraP2 26.3.1", "known_error": "In our tests on 28 metals, its plasma frequencies missed the measured ones by 13% in the median and were mostly too high, most of all in the magnets Fe and FeSn, at 1.7 and 2.6 times the measured."}, "notes": ["BoltzTraP2 interpolated the bands from 198 irreducible k-points. The sums over the Fermi surface are at 300 K, without spin–orbit coupling. The plasma frequency is Drude's, unscreened. All electrons are taken to have one mean free path λ, which isn't calculated. Correlations that make electrons heavier are left out."], "values": {"plasma_frequency_eV": 2.67, "rms_fermi_velocity_1e5_m_per_s": 4.41, "resistivity_times_mean_free_path_1e-16_ohm_m2": 31.4, "lowest_plasma_frequency_eV": 0.71, "highest_plasma_frequency_eV": 3.23, "resistivity_times_mean_free_path_along_best_axis_1e-16_ohm_m2": 21.5, "resistivity_times_mean_free_path_along_worst_axis_1e-16_ohm_m2": 366}, "structure": {"cell": {"a": 7.285, "c": 22.595}, "sites": [["Ba", "3a", 0, 0, 0], ["Zr", "3b", 0, 0, 0.5], ["Zr", "9d", 0.5, 0, 0.5], ["S", "6c", 0, 0, 0.232], ["S", "18h", 0.1652, 0.8348, 0.5667]], "relaxed_in": "r²SCAN+rVV10", "starting_structure": "a calculated one from the Alexandria database"}, "ground_state": {"method": "r²SCAN+rVV10", "program": "dft", "energy_above_hull_meV_per_atom": 22, "magnetic_order": "none"}, "notes_on_the_results": {"notes": ["The plasma frequency is 3.23 eV in the ab plane and 0.71 along c, with a root mean square of 2.67. On their own k-mesh, these sums have 0.37 states per eV and atom at the Fermi level.", "The resistivity times λ is 21.5 × 10⁻¹⁶ Ω m² in the ab plane and 366 along c, with a harmonic mean of 31.4."]}, "run_times": {"this_property": ["r²SCAN+rVV10 single point with band energies, 5 runs (13 atoms, 196 k-points): from 9 s (bands at 32 k-points) to 40 s (bands at 320 k-points) on 16 vCPUs (AMD EPYC), summing to 1.9 min.", "BoltzTraP2, band interpolation and Boltzmann transport, 3 runs (13 atoms, 4 bands): from 3 s (32 irreducible k-points) to 5 s (72 irreducible k-points) on 4 vCPUs (Intel Xeon), summing to 12 s.", "Together these used 30 vCPU-minutes."]}}